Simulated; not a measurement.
{"formula": "NaBa6", "space_group": "P-1", "property": "orbital make-up of the electronic states", "method": {"name": "r²SCAN, with Löwdin's projections of the states", "program": "our DFT code", "known_error": "In our tests on 61 crystals, our DFT code and VASP agreed within 0.05 eV on a centre and 1 point on a share nine times in ten, but another choice of orbitals often changes a share by 10 to 60% of itself, and typically moves a centre by 0.1 eV, or by 0.3 for an early metal's d and 0.7 for a metal's p."}, "notes": ["Our DFT code projects the states on free atoms' orbitals, made orthogonal by Löwdin's method, and our own script averages over energy, so counts and shares are approximate.", "A shell's centre is the mean energy of the middle 80% of its filled states, over all its element's atoms, and its marks are the means around their 10% and 90% points. Its count includes its share of the bonds, so a formally empty shell has one too.", "Energies are from the Fermi level, and states are counted down to −17 eV. A shell may have gaps between its marks, so its centre is a mean and needn't be a level. Weight in a distant band can pull a mark far out, and the centre too.", "These states are calculated without spin–orbit coupling, which would split Ba 5p."], "caution": "The crystal's structure or ground state is in some doubt; see the notes after the results.", "values": {"filled_shells": {"Ba 5p": {"electrons_per_atom": 6.0, "centre_eV": -14.78, "lower_mark_eV": -15.0, "upper_mark_eV": -14.6}}, "shares_at_the_fermi_level_percent": null}, "structure": {"cell": {"a": 4.442, "b": 10.719, "c": 10.868, "alpha": 116.4, "beta": 100.96, "gamma": 95.59}, "sites": [["Na", "1a", 0, 0, 0], ["Ba", "2i", 0.1534, 0.5804, 0.8563], ["Ba", "2i", 0.2301, 0.1348, 0.7233], ["Ba", "2i", 0.4849, 0.7187, 0.5628]], "relaxed_in": "r²SCAN", "starting_structure": "a calculated one from the Alexandria database"}, "ground_state": {"method": "r²SCAN", "program": "our DFT code", "energy_above_hull_meV_per_atom": 20, "magnetic_order": "ferromagnetic", "kind_of_order_is_decided_in_this_method": false}, "notes_on_the_results": {"notes": ["A run for this analysis departs from the ground state's: a moment differs by 0.74 μB. So one of the two isn't converged, or they are in different states. For that reason its figures, which follow, don't count as the crystal's values. States at the Fermi level, per eV and per atom of each element: Ba 5d 0.762. So the states there are 79% Ba 5d and 21% in other orbitals. The d shell of Ba is wide enough to take in part of its neighbours' states, so its share can be too high. All the states, of both spins, per eV and atom: 0.823 at the Fermi level. Below it they average 1.023 over 0.3 eV and 1.023 over 1.5 eV, and above it 0.856 and 1.912. Within 1.5 eV of the Fermi level, and averaged over about 0.1 eV, that density is highest (2.72) at +1.05 eV. It is lowest (0.48) at the lower end of that range.", "The remaining notes are on the crystal's structure and ground state.", "The crystal's relaxation began in space group R-3 with 7 atoms in the primitive cell, and didn't keep that symmetry.", "The magnetic order is undecided, since a rougher run with opposed spins, which are slight within the atomic spheres, ended near or below parallel spins and wasn't followed up. DFT often gives a metal weak moments that the real one lacks, so this one's may not be real."]}, "run_times": {"this_property": ["Our DFT code, r²SCAN single point with density of states, 5 runs (7 atoms, 784-point k-mesh for the density of states, spin-polarised): from 5.8 min (468 k-points) to 12 min (128 k-points) on 16 vCPUs, summing to 40 min.", "Our DFT code, r²SCAN single point with density of states, 2 runs (7 atoms, 468 k-points, 784-point k-mesh for the density of states, spin-polarised): 12 to 15 min each on 32 vCPUs (Intel Xeon).", "Our DFT code, r²SCAN single point with density of states, with its SCF unconverged (7 atoms, 468 k-points, 784-point k-mesh for the density of states, spin-polarised): 7.9 min on 16 vCPUs (Intel Xeon).", "Together these used 27 vCPU-hours.", "Of these, the runs added for the analysis of the shells (methods run: r²SCAN) used 14 vCPU-hours.", "Of these, the runs added for the analysis of the Fermi level (methods run: r²SCAN) used 14 vCPU-hours.", "A calculation may also rest on runs that weren't added for it."]}}